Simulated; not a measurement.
{"formula": "RhPTe", "space_group": "P2_13", "property": "lattice thermal conductivity", "of": {"temperature_K": 300}, "method": {"name": "the phonons' Boltzmann equation with three-phonon, four-phonon and isotope scattering, and wave-like tunnelling between branches, on forces from r²SCAN", "program": "The DFT code, phono3py 4.13 and FourPhonon 1.3, with our own scripts for the force constants", "known_error": "In our test of r²SCAN near 300 K on 44 crystals that are bonded in three dimensions, it lay typically 13% above single crystals' measured values and 50% above polycrystals', and one in ten was off by a factor of 2."}, "notes": ["The conductivity is a mean over directions, for the perfect lattice as it is at 0 K, whether or not that survives to this temperature.", "The force constants were fitted to the forces in 90 randomly displaced supercells, with Born charges found by perturbation theory with r²SCAN.", "The strongest bonds set the cubic forces' share, which says little of a loosely held atom.", "The carriers' medians are weighted by the heat that each mode carries, and that of the free path needn't be the product of the other two. These medians follow whichever modes still carry the heat, so more scattering can raise them.", "Branches are counted from the lowest at each wavevector.", "The phonons' mesh has 729 wavevectors, and a listed mode's share of the heat is that of all its equivalent wavevectors together. The modes nearest Γ also stand for the longer waves that the mesh misses, so their shares, and those of the lowest frequencies, depend on the mesh.", "The grains' walls are taken to scatter every phonon.", "The crystal is taken as perfectly ordered, and any mixing of its elements on one kind of site, as in a solid solution, would usually lower the conductivity, and greatly if their masses differ widely.", "Wavevectors q are in the reciprocal axes of the conventional cell.", "The values leave out spin–orbit coupling."], "caution": "The crystal's structure or ground state is in some doubt; see the notes after the results.", "values": {"conductivity_W_per_m_K": 23, "isotopically_pure_conductivity_W_per_m_K": 24, "conductivity_in_100_nm_grains_W_per_m_K": 9.7, "frequency_below_which_heat_is_carried_in_100_nm_grains_cm-1": {"50%": 90, "90%": 146}, "percent_of_heat_by_the_lowest_three_branches_in_100_nm_grains": 69, "lattice_thermal_diffusivity_mm2_per_s": 12, "isochoric_heat_capacity_MJ_per_m3_K": 2.01, "heat_carriers": {"median_free_path_nm": 160, "median_speed_km_per_s": 3.1, "median_lifetime_ps": 46, "percent_of_heat_capacity_that_carries_half_the_heat": 1.4}, "frequency_below_which_heat_is_carried_cm-1": {"50%": 68, "90%": 125}, "percent_of_heat_by_frequency_cm-1": {"0 to 40": 16, "40 to 60": 25, "60 to 80": 22, "80 to 100": 18, "100 to 120": 7, "120 to 140": 5, "140 to 160": 3, "over 160": 3}, "percent_of_heat_by_branch": {"1": 33, "2": 27, "3": 25, "4": 4, "5": 3, "6": 1, "7 to 36": 8}, "modes_that_carry_the_most_heat": [{"branch": 3, "at": "q = (1/9, 1/9, 0)", "equivalent_wavevectors": 12, "frequency_cm-1": 49, "speed_km_per_s": 5.5, "lifetime_ps": 100, "percent_of_heat": 6.2}, {"branch": 3, "at": "q = (1/9, 0, 0)", "equivalent_wavevectors": 6, "frequency_cm-1": 38, "speed_km_per_s": 6.1, "lifetime_ps": 100, "percent_of_heat": 4.6}, {"branch": 1, "at": "q = (2/9, 1/9, 1/9)", "equivalent_wavevectors": 24, "frequency_cm-1": 50, "speed_km_per_s": 3.2, "lifetime_ps": 79, "percent_of_heat": 2.6}, {"branch": 3, "at": "q = (1/9, 1/9, 1/9)", "equivalent_wavevectors": 8, "frequency_cm-1": 58, "speed_km_per_s": 5.3, "lifetime_ps": 76, "percent_of_heat": 2.6}, {"branch": 2, "at": "q = (2/9, 1/9, 1/9)", "equivalent_wavevectors": 24, "frequency_cm-1": 53, "speed_km_per_s": 3.5, "lifetime_ps": 67, "percent_of_heat": 2.5}, {"branch": 3, "at": "q = (2/9, 1/9, 1/9)", "equivalent_wavevectors": 24, "frequency_cm-1": 82, "speed_km_per_s": 4.8, "lifetime_ps": 35, "percent_of_heat": 2.5}, {"branch": 1, "at": "q = (1/9, 1/9, 0)", "equivalent_wavevectors": 12, "frequency_cm-1": 27, "speed_km_per_s": 3.1, "lifetime_ps": 120, "percent_of_heat": 2.4}, {"branch": 1, "at": "q = (2/9, 0, 1/9)", "equivalent_wavevectors": 12, "frequency_cm-1": 43, "speed_km_per_s": 3.1, "lifetime_ps": 140, "percent_of_heat": 2.2}], "heat_capacity_weighted_anharmonic_linewidth_percent_of_frequency": 0.29, "cubic_forces_at_classical_thermal_displacements_percent_of_harmonic": 12, "four_phonon_percent_of_heat_carrying_phonons_scattering": 2, "tunnelling_percent_of_conductivity": 0}, "structure": {"cell": {"a": 6.065}, "sites": [["Rh", "4a", 0.0192, 0.0192, 0.0192], ["P", "4a", 0.6185, 0.6185, 0.6185], ["Te", "4a", 0.3796, 0.3796, 0.3796]], "relaxed_in": "r²SCAN", "starting_structure": "a calculated one from the Alexandria database"}, "ground_state": {"method": "r²SCAN", "program": "dft", "energy_above_hull_meV_per_atom": 27, "magnetic_order": "none"}, "notes_on_the_results": {"notes": ["The conductivity would be 2% higher without four-phonon scattering, and unchanged in the relaxation-time approximation.", "Our own correction for the longest sound waves, which phono3py's mesh samples poorly, gives 9% of the conductivity.", "By the fitted force constants, the lowest optical mode at Γ is 114 cm⁻¹, with 72% of its kinetic energy on Te and 21% on Rh; and the lowest mode of the waves that double the cell, at X, is 80 cm⁻¹, moving the atoms mostly across the wavevector, with 55% of its kinetic energy on Te and 35% on Rh. A mode can be low because its atoms are heavy, so these shares needn't show which atom is held most loosely.", "A separate calculation of its harmonic spectrum, by frozen waves, found no imaginary mode at its own wavevectors.", "The remaining notes are on the crystal's structure and ground state.", "The crystal lies 27 meV per atom above another structure of this formula, one from Alexandria in space group Pbca.", "Without spin–orbit coupling, a narrow gap in r²SCAN of a compound of Sb, Te, Hg or Tl can be too wide as well as too narrow."]}, "run_times": {"this_property": ["Drawing of randomly displaced supercells: 1 s on 4 vCPUs (AMD EPYC).", "r²SCAN single point, 74 runs: from 9 s (48 atoms, 2×2×2 k-mesh) to 33 s (60 atoms, 18 k-points) on 16 vCPUs, summing to 18 min.", "r²SCAN single point, 20 runs: from 19 s (36 atoms, 2×2×2 k-mesh) to 29 s (48 atoms, 6 k-points) on 4 vCPUs (AMD EPYC), summing to 8.2 min.", "r²SCAN DFPT permittivity and Born charges with their ground state (12 atoms, 5×5×5 k-mesh, further k-points of its own for the field's response): 98 s on 16 vCPUs (Intel Xeon).", "phono3py and FourPhonon, phonon Boltzmann transport with three-phonon scattering and randomly sampled four-phonon processes, after a fit of force constants to given forces (12 atoms, 729 three-phonon q-points): 2.2 min on 16 vCPUs (AMD EPYC).", "Together these used 6.3 vCPU-hours."]}}